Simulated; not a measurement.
{"formula": "WMo", "space_group": "Cmmm", "property": "optical response and colour of a metal", "method": {"name": "r²SCAN", "program": "dft", "known_error": "In our tests on 21 metals, its reflectance near 633 nm missed the measured one by 4 percentage points in the median, but by 19 to 28 in copper, TiN and AuAl₂, and in an earlier test by 38 in VN."}, "notes": ["The spectrum is that of independent particles, without local fields or spin–orbit coupling. The free electrons' damping isn't calculated, but taken as 0.1 eV. The transitions between bands are smeared by 0.1 eV, and their lifetimes, which would smooth peaks and dips, are left out.", "A reflectance is a flat surface's at normal incidence, and the colour is that of its mirror reflection in daylight. They and ε are means over polarisations. The film is free-standing and has that mean ε, and the sunlight is AM1.5G. The sphere is far smaller than the wavelength, and a value for a range is a mean over photon energy.", "The lowest plasmon is taken as the first energy at which ε₁ rises through zero with an ε₂ under 2, or under 5 if that zero is sharp. The strongest peak of energy loss can lie far higher. Over 8 eV ε₁ often grazes zero, so the plasmon can be many eV wide, and another zero could have counted. Its energy hasn't been tested against measurement."], "structure": {"cell": {"a": 3.159, "b": 4.471, "c": 4.468}, "sites": [["W", "2a", 0, 0, 0], ["Mo", "2c", 0.5, 0, 0.5]], "relaxed_in": "r²SCAN", "starting_structure": "a calculated one from the Materials Project"}, "values": {"unscreened_plasma_energy_of_free_electrons_eV": 7.94, "least_unscreened_plasma_energy_over_polarisations_eV": 7.88, "polarisation_of_plasmon_and_onset": "none, as they are those of the mean ε", "lowest_plasmon_eV": 10.78, "interband_onset_eV": null, "reflectance_percent": {"450 nm": 56, "550 nm": 58, "633 nm": 57, "650 nm": 57}, "permittivity_at_633_nm": {"ε1": 6.0, "ε2": 30}, "interband_ε2": {"0.5 eV": 19, "0.75 eV": 24, "1 eV": 20, "1.25 eV": 17, "1.5 eV": 20, "2 eV": 29, "3 eV": 23, "5 eV": 26}, "colour_CIELAB": {"L*": 81, "a*": 0, "b*": 2, "C*": 2}, "sunlight_absorbed_by_an_opaque_piece_percent": 36, "daylight_through_a_10_nm_film_percent": 15, "width_of_hyperbolic_range_eV": 0.0, "absorption_of_a_small_sphere_in_water_um2_per_um3": {"400 to 700 nm": 9.5, "700 to 1350 nm": 5.1}, "mean_interband_ε2_from_800_to_2500_nm": 20}, "ground_state": {"method": "r²SCAN", "program": "dft", "energy_above_hull_meV_per_atom": 7, "magnetic_order": "none"}, "notes_on_the_results": {"notes": ["The free electrons' plasma energy is 7.94 eV (7.9 along a, 8.0 along b and 7.9 along c). The mean ε₁ first rises through zero at 1.48 eV, but with an ε₂ of 21 that is too damped to count as a plasmon. The lowest zero that is sharp, or has little loss, is the plasmon at 10.78 eV.", "Up to 8 eV, the mean ε₂ of the transitions between bands has local peaks of 24 at 0.8 eV, 29 at 2.0 eV and 26 at 5.0 eV. It is already over 1 at 0.3 eV, the lowest energy that is looked at, so no onset is given. A clear window, in which it stays under 1 just above the plasmon, is looked for only where the plasmon lies under 5 eV.", "Between 0.5 and 5 eV, a small sphere of it in water absorbs with its most prominent peak at 1.44 eV, where its cross-section for each volume is 7.4 μm² per μm³ and ε is −1.9 + 20i. By 5 eV that cross-section has risen further, to 21. The sphere's plasmon needs ε₁ near −3.5 and a small ε₂.", "From 3.31 eV to 3.61 eV, ε₁ is negative for one polarisation and positive for another, and that is the widest of several such stretches. But to count as hyperbolic it has to be larger in size than ε₂ in both, and no such range is 0.05 eV wide. Within that stretch it comes nearest at 3.52 eV, where ε is 1.4 + 20i along a, −0.32 + 20i along b and 0.92 + 20i along c.", "The remaining notes are on the crystal's structure and ground state.", "The crystal lies 7 meV per atom above another structure of this formula, one from OQMD in space group Pm-3m."]}, "run_times": {"this_property": ["r²SCAN single point with independent-particle optics (2 atoms, 2,048 k-points, 21 empty bands): 4.9 min on 4 vCPUs (AMD EPYC)."]}}